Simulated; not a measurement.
{"formula": "LaYZn2As2O2", "space_group": "P4mm", "property": "point defect", "of": {"defect": "Mg on La's site"}, "method": {"name": "HSE06 supercell at one k-point, with the atoms held where r²SCAN left them after a search in PBEsol, and corrected for its size", "program": "VASP 6.6.1, with our DFT code for the band gap and the permittivities, and pydefect 0.10.1 for the correction"}, "notes": ["Charges from +1 to −1 were calculated, in a supercell of 64 atoms whose images lie 11.4 Å apart. There, at one mean-value k-point, away from Γ, VASP relaxed seven defect structures with PBEsol, and then, with r²SCAN, the best at each charge that the defect held. A relaxation stops, often at its first step in the second functional, once it is predicted to gain under 4 meV more in the first or 8 meV in the second, and that gain is counted. One that runs out of steps may have up to 50 meV left. The size correction (after Kumagai and Oba) uses a static permittivity of 19 to 28 by axis.", "Only the nearest neighbours are listed, so longer bonds may be left out.", "A shallow level's depth isn't the hybrid's own, since the model takes its mass and permittivity from the study in r²SCAN.", "The remaining notes are on the crystal's structure and ground state.", "The gap in r²SCAN is typically 20 to 30% too narrow, by our tests."], "caution": "Some of these results are doubtful; see the notes after them.", "structure": {"cell": {"a": 4.014, "c": 9.005}, "sites": [["La", "1a", 0, 0, 0], ["Y", "1b", 0.5, 0.5, 0.2555], ["Zn", "2c", 0.5, 0, 0.6294], ["As", "1a", 0, 0, 0.456], ["As", "1b", 0.5, 0.5, 0.8042], ["O", "2c", 0.5, 0, 0.1415]], "relaxed_in": "r²SCAN", "starting_structure": "a calculated one from the Open Quantum Materials Database"}, "values": {"host_band_gap_eV": 1.57, "stable_charges": [0, -1], "transition_levels": [{"charges": "0/-1", "above_valence_band_eV": 0.01, "below_conduction_band_eV": 1.56, "kind": "shallow acceptor"}]}, "ground_state": {"method": "r²SCAN", "program": "our DFT code", "energy_above_hull_meV_per_atom": 10, "magnetic_order": "none"}, "notes_on_the_results": {"notes": ["VASP then ran HSE06 on two of the defect's structures and on the perfect cell, with the atoms held. Those are the states that were stable in r²SCAN or might become so, and the hybrid hasn't tested any other charge. The valence-band top is the perfect cell's highest level, moved by r²SCAN's step from its k-point to the true top, and the gap of 1.6 eV is HSE06's by our DFT code.", "As the Fermi level rises through the gap, the defect's charge goes from 0 to −1. (0/−1) is shallow: no deeper state of its hole was found, and a hydrogen-like model with a calculated band mass of 0.63 free-electron masses binds it by roughly 0.014 eV. No positive state was found to be stable in the gap.", "Counting from the valence-band top, the study from r²SCAN's energies, in the same gap, has (0/−1) shallow, about 0.014 eV from the valence-band top by a hydrogen-like model.", "At a charge of −1, it has 4 O at 2.02 Å, where La had 4 O at 2.38 Å and 4 As at 3.34 Å (of which 4 As are now 3.91 Å away), and lies 0.9 Å off the site.", "In HSE06 some of the charge is in a band at a charge of 0, so that state is left out.", "These further numbers aren't settled. A state at a charge of 0 isn't counted, since some of the charge is in a band. If it is counted, then by HSE06's own states, at 0 and −1, (0/−1) lies 0.14 eV above the valence-band top. The energy of so spread a hole depends on the cell. At its one k-point, the perfect crystal's highest filled level lies 0.10 eV below the valence-band top, and the hole gains up to 0.11 eV by exchange with itself."], "on_the_method": {"known_error": "Only two deep acceptors' levels were checked, which were 0.06 and 0.13 eV deeper than measured."}}, "run_times": {"this_property": ["Our DFT code, r²SCAN single point (8 atoms, 64 k-points): 22 s on 4 vCPUs (Intel Xeon).", "Our DFT code, HSE06 single point with band energies (8 atoms, 147 k-points, bands at 1 k-point): 1.8 min on 16 vCPUs (Intel Xeon).", "Our DFT code, r²SCAN single point with band energies (8 atoms, 128 k-points, bands at 4 k-points): 14 s on 4 vCPUs (Intel Xeon).", "Our DFT code, r²SCAN DFPT Γ-point phonons, permittivity and Born charges with their ground state (8 atoms, 144 k-points, 486-point k-mesh for the density and further k-points of its own for the field's response): 90 s on 16 vCPUs (Intel Xeon).", "pydefect, finite-size charge corrections, 7 runs: 1 to 3 s each on 4 vCPUs, summing to 16 s.", "Its runs, timed or not, include those on the perfect crystal, and the semilocal search for the defect's structures."]}}